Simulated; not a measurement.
{"material": "amorphous SiO₂/largely crystalline HfO₂ with an oxide layer of Mg, at 10.9×10¹⁴ cations/cm²", "family": "thinner and thicker dipole layers between amorphous silica and largely crystalline hafnia", "design": {"dopant": "Mg", "codopant": null, "share": 50, "cations": 12}, "added_cations_1e14_per_cm2": {"Mg": 10.88}, "method": "Learned potentials made this structure. NEP89 quenched the two films, and PET-MAD relaxed them, and then, with every mass set to 25 u, melted the middle of the stack at 5000 K, held it at 3200 K for 4.5 ps, cooled it to 1400 K in 9 ps and then to 100 K, and relaxed it. r²SCAN at 500 eV (PAW, Γ point, dipole correction) then relaxed it for up to 12 steps, towards 0.12 eV/Å. Atoms tagged 0 stayed where the potentials put them, and those tagged 2 moved as one body. The undoped stacks' and crystalline oxides' values were calculated beforehand in the DFT code, with the same PAW files. A threshold shift is the vacuum step of a blank, which is the same stack with a layer of HfO₂, less this stack's. The blank's layer has as many cations as this one. What HSE06 adds to the blank is taken from a blank with eight. No cell was tested for whether bonds still join the silica to the hafnia.", "check_against_measurements": "At this dose the method failed its check. With La, Al and Y, mean shifts from the blank were 0.37 V off, where predicting no shift gives 0.29, though the three came out in the measured order. From the stack with no layer, which wasn't the check's zero, they were 0.20 V off. The measured values were interpolated or scaled from other doses, and the other elements and quantities are unchecked at this one. Measured with Mg alone, in other stacks: −0.2 V (Ritzenthaler et al., ICICDT 2015) and −0.5 V (Sato et al., VLSI Symposium 2008), both at unknown doses.", "limits": "There is no silicon channel, gate metal or fixed charge, and the layer was put at the interface by hand. The potentials have no explicit long-range electrostatics. PET-MAD's energies favour large dipoles more than r²SCAN's do, so it probably exaggerates differences between layers. The slab's free faces can set its gap. The melt's height is fixed by an assumed volume for each oxide, which the added thickness mostly repeats.", "note": "This is one small glass. Its step scatters from glass to glass by 0.6 to 1.2 V, depending on the layer, so only the mean of many is a prediction. A state's shares are as the DFT code divides it among the atoms, and another division would give other shares.", "zero_of_the_shifts": "The blank only adds HfO₂ to HfO₂, which should shift nothing, yet its vacuum step lies 0.41 ± 0.05 V from that of the stack with no layer, for an unknown cause. So the zero of these shifts is unsure by about that much, and those from the blank were mostly more negative than the measured ones.", "threshold_shift_of_all_cells_V": {"mean": -0.498, "standard_error": 0.091, "cells": 128, "mean_from_the_stack_with_no_layer": -0.088}, "r2SCAN": {"vacuum_step_hafnia_less_silica_eV": -0.778, "slab_gap_eV": 4.05, "highest_filled_state_shares": {"O": 0.95, "Si": 0.04, "Hf": 0.0, "Mg": 0.01}, "lowest_empty_state_shares": {"O": 0.42, "Si": 0.0, "Hf": 0.56, "Mg": 0.02}, "threshold_shift_V": -0.234, "largest_force_left_eV_per_angstrom": 0.113, "dopants": {"Mg": {"effective_coordination_number": 4.27, "oxygen_bond_angstrom": 2.02, "share_of_its_oxygens_on_Si": 0.47, "share_of_its_oxygens_on_Hf": 0.64}}, "Si_O_Si_bridges": 40, "oxygens_on_one_Si": 16, "O_O_bonds": 0}, "structure_from_the_learned_potentials": {"cell_angstrom": [10.5, 10.5, 29.0], "elements": "O O Si O O O O O O Si Si O Si Si Si O O O Si O O O Si O O O Si Si O O Si O O O Si O Si O O Si O O O O O Si O Si O Si Si O O Si Si Si O O O O O Si O O O O Si Si O O O O Hf O O Hf Hf O O Hf O O O Hf O O O O O O O O O Hf O O O Hf Hf O O Hf O Hf O O Hf O Hf O Hf O O O Hf O Hf Hf O O O O O Hf Hf O Hf Hf Hf Hf O O O O O O Hf O O O O Hf O O Mg O Mg Mg Mg O O O Mg Mg O O O O O Mg Mg O Mg Mg O Mg O Mg", "tags": "011110111000001011111011111000010110111000100010011000110110111011010101211221211111222112112222112221111222212121111222221121121111112211222222111111111111111111111111", "positions_angstrom": [[4.499, 5.243, 8.174], [1.85, 2.926, 10.038], [5.173, 5.347, 11.857], [6.373, 9.405, 11.283], [3.22, 9.377, 12.706], [5.368, 9.921, 8.004], [8.393, 4.048, 13.157], [9.842, 10.44, 9.897], [9.52, 5.494, 11.199], [0.792, 3.009, 8.825], [7.914, 2.068, 6.55], [8.447, 5.785, 8.684], [2.76, 0.124, 5.81], [0.438, 2.083, 6.04], [8.981, 6.516, 10.048], [2.792, 8.955, 5.396], [8.835, 6.462, 16.381], [10.018, 7.733, 9.776], [7.609, 5.486, 16.302], [7.733, 7.319, 10.662], [1.351, 9.06, 10.913], [0.823, 3.657, 5.655], [2.726, 9.801, 11.16], [5.953, 1.114, 9.989], [9.542, 9.116, 12.152], [8.097, 1.331, 11.297], [1.731, 2.157, 11.478], [3.788, 9.513, 8.198], [1.086, 4.467, 8.106], [6.609, 2.054, 5.545], [2.963, 7.455, 6.227], [5.35, 7.351, 9.651], [4.731, 3.863, 5.92], [5.347, 4.305, 13.03], [4.853, 5.784, 9.625], [4.02, 1.155, 5.391], [2.287, 9.054, 14.111], [0.846, 2.267, 14.941], [2.694, 0.895, 11.285], [8.201, 5.135, 7.227], [9.337, 1.757, 5.797], [6.716, 5.608, 6.658], [0.193, 1.675, 11.754], [8.079, 3.522, 7.254], [2.84, 0.066, 7.429], [6.01, 0.874, 8.42], [6.019, 4.92, 10.479], [5.057, 2.26, 6.078], [9.622, 5.495, 6.456], [9.585, 1.386, 10.585], [6.639, 0.521, 11.33], [3.342, 8.028, 7.704], [1.396, 0.926, 5.35], [5.08, 5.308, 6.645], [2.346, 2.651, 14.355], [9.363, 5.365, 12.855], [7.493, 1.018, 7.741], [2.236, 2.994, 12.738], [3.481, 9.236, 15.228], [1.676, 6.366, 6.244], [3.82, 5.63, 10.931], [6.275, 7.836, 10.905], [9.829, 2.643, 9.559], [4.261, 6.503, 5.847], [3.627, 9.522, 9.839], [0.189, 4.964, 13.719], [0.707, 5.04, 6.594], [10.237, 9.062, 10.74], [0.707, 1.94, 7.622], [1.444, 7.676, 14.005], [5.08, 1.998, 7.691], [5.993, 1.154, 12.653], [9.058, 4.704, 22.111], [3.584, 4.94, 18.548], [9.204, 9.387, 15.571], [3.806, 2.118, 23.217], [7.306, 2.118, 23.219], [10.326, 2.099, 17.544], [5.555, 6.067, 23.592], [0.233, 0.924, 19.37], [3.748, 7.708, 17.7], [8.677, 7.614, 19.026], [6.027, 8.743, 14.468], [7.072, 9.084, 18.935], [0.302, 8.841, 21.835], [9.059, 3.262, 23.641], [3.806, 8.84, 21.832], [2.015, 7.327, 19.782], [8.425, 3.992, 16.23], [3.81, 6.118, 21.633], [5.811, 10.285, 19.967], [5.657, 3.422, 16.256], [7.3, 8.839, 21.834], [9.051, 9.953, 22.118], [7.304, 6.12, 21.633], [9.052, 0.818, 23.591], [0.636, 10.246, 17.645], [0.209, 6.552, 19.352], [5.554, 9.956, 22.121], [7.311, 3.59, 21.825], [2.055, 3.26, 23.635], [9.358, 3.661, 18.31], [5.717, 4.881, 20.04], [7.172, 2.088, 16.414], [6.734, 5.447, 17.714], [0.307, 6.121, 21.632], [5.559, 4.706, 22.11], [5.555, 0.822, 23.598], [0.303, 7.363, 23.221], [8.838, 10.244, 19.918], [3.805, 7.364, 23.221], [3.859, 6.438, 14.945], [9.05, 8.508, 23.646], [7.345, 3.041, 18.314], [7.221, 6.132, 19.565], [3.56, 10.377, 17.924], [4.788, 7.808, 15.957], [0.305, 2.117, 23.215], [2.054, 6.064, 23.588], [3.809, 3.588, 21.823], [2.054, 0.818, 23.588], [0.302, 0.87, 21.632], [6.574, 8.524, 17.106], [7.286, 1.472, 19.669], [7.301, 7.364, 23.222], [8.732, 1.578, 15.233], [5.187, 3.832, 18.292], [2.054, 9.952, 22.116], [10.451, 0.576, 15.855], [2.192, 8.819, 18.316], [5.909, 0.74, 15.616], [9.232, 2.332, 19.836], [0.571, 4.818, 18.404], [1.832, 2.198, 19.526], [3.812, 0.87, 21.634], [2.054, 8.507, 23.644], [3.606, 1.15, 19.441], [3.697, 2.437, 17.757], [7.302, 0.87, 21.635], [0.307, 3.59, 21.821], [5.552, 8.511, 23.65], [2.058, 4.704, 22.11], [9.055, 6.066, 23.59], [5.557, 3.264, 23.636], [4.879, 0.026, 13.953], [1.098, 10.105, 14.479], [6.949, 7.164, 13.813], [9.406, 8.101, 17.036], [4.067, 1.042, 16.401], [9.018, 5.081, 19.895], [1.967, 10.132, 19.971], [3.423, 1.473, 14.61], [6.856, 2.994, 12.657], [1.951, 5.798, 14.395], [7.41, 0.527, 17.841], [2.784, 4.058, 15.029], [6.459, 5.904, 15.228], [5.352, 2.268, 19.666], [8.781, 6.767, 13.431], [9.684, 3.361, 14.598], [7.224, 9.722, 15.682], [5.897, 7.599, 19.632], [3.966, 6.62, 19.528], [2.172, 3.669, 18.145], [5.746, 6.9, 12.214], [4.738, 4.666, 14.969], [0.614, 7.638, 17.734], [9.997, 8.374, 13.853]]}, "structure_after_r2SCAN": {"cell_angstrom": [10.5, 10.5, 29.0], "elements": "O O Si O O O O O O Si Si O Si Si Si O O O Si O O O Si O O O Si Si O O Si O O O Si O Si O O Si O O O O O Si O Si O Si Si O O Si Si Si O O O O O Si O O O O Si Si O O O O Hf O O Hf Hf O O Hf O O O Hf O O O O O O O O O Hf O O O Hf Hf O O Hf O Hf O O Hf O Hf O Hf O O O Hf O Hf Hf O O O O O Hf Hf O Hf Hf Hf Hf O O O O O O Hf O O O O Hf O O Mg O Mg Mg Mg O O O Mg Mg O O O O O Mg Mg O Mg Mg O Mg O Mg", "tags": "011110111000001011111011111000010110111000100010011000110110111011010101211221211111222112112222112221111222212121111222221121121111112211222222111111111111111111111111", "positions_angstrom": [[4.499, 5.243, 8.174], [1.898, 2.894, 9.98], [5.278, 5.33, 11.808], [6.438, 9.404, 11.218], [3.328, 9.328, 12.623], [5.368, 9.921, 8.004], [8.544, 4.056, 13.008], [9.938, 10.483, 9.819], [9.686, 5.547, 11.094], [0.792, 3.009, 8.825], [7.914, 2.068, 6.55], [8.447, 5.785, 8.684], [2.76, 0.124, 5.81], [0.438, 2.083, 6.04], [9.054, 6.551, 9.986], [2.792, 8.955, 5.396], [9.008, 6.443, 16.239], [10.047, 7.792, 9.651], [7.768, 5.486, 16.134], [7.806, 7.327, 10.628], [1.389, 9.052, 10.89], [0.823, 3.657, 5.655], [2.77, 9.783, 11.13], [5.973, 1.123, 9.985], [9.559, 9.139, 12.046], [8.162, 1.321, 11.24], [1.81, 2.15, 11.427], [3.788, 9.513, 8.198], [1.086, 4.467, 8.106], [6.609, 2.054, 5.545], [2.963, 7.455, 6.227], [5.403, 7.362, 9.602], [4.731, 3.863, 5.92], [5.479, 4.265, 12.952], [4.899, 5.798, 9.603], [4.02, 1.155, 5.391], [2.403, 9.04, 14.022], [0.982, 2.271, 14.816], [2.754, 0.874, 11.261], [8.201, 5.135, 7.227], [9.337, 1.757, 5.797], [6.716, 5.608, 6.658], [0.268, 1.68, 11.716], [8.079, 3.522, 7.254], [2.84, 0.066, 7.429], [6.01, 0.874, 8.42], [6.088, 4.93, 10.403], [5.057, 2.26, 6.078], [9.622, 5.495, 6.456], [9.651, 1.398, 10.557], [6.707, 0.514, 11.289], [3.342, 8.028, 7.704], [1.396, 0.926, 5.35], [5.08, 5.308, 6.645], [2.48, 2.658, 14.249], [9.521, 5.37, 12.74], [7.493, 1.018, 7.741], [2.352, 3.022, 12.643], [3.595, 9.226, 15.133], [1.676, 6.366, 6.244], [3.897, 5.63, 10.927], [6.341, 7.833, 10.849], [9.843, 2.68, 9.561], [4.261, 6.503, 5.847], [3.663, 9.502, 9.82], [0.346, 4.958, 13.591], [0.707, 5.04, 6.594], [10.285, 9.09, 10.649], [0.707, 1.94, 7.622], [1.562, 7.664, 13.924], [5.08, 1.998, 7.691], [6.094, 1.149, 12.618], [9.222, 4.745, 21.914], [3.763, 4.986, 18.343], [9.333, 9.39, 15.413], [3.971, 2.158, 23.019], [7.471, 2.159, 23.021], [10.422, 2.1, 17.343], [5.72, 6.107, 23.394], [0.387, 0.952, 19.178], [3.918, 7.732, 17.536], [8.836, 7.652, 18.842], [6.149, 8.764, 14.31], [7.231, 9.112, 18.755], [0.467, 8.882, 21.638], [9.223, 3.303, 23.443], [3.97, 8.881, 21.635], [2.164, 7.36, 19.594], [8.57, 3.994, 16.049], [3.974, 6.159, 21.436], [5.975, 10.32, 19.773], [5.819, 3.428, 16.089], [7.465, 8.88, 21.636], [9.215, 9.994, 21.921], [7.468, 6.161, 21.436], [9.216, 0.859, 23.393], [0.797, 10.265, 17.452], [0.367, 6.576, 19.151], [5.718, 9.997, 21.924], [7.475, 3.631, 21.627], [2.22, 3.3, 23.437], [9.518, 3.689, 18.131], [5.879, 4.913, 19.855], [7.325, 2.09, 16.251], [6.893, 5.454, 17.539], [0.471, 6.161, 21.434], [5.723, 4.747, 21.912], [5.719, 0.862, 23.4], [0.467, 7.404, 23.024], [9.008, 10.277, 19.728], [3.969, 7.405, 23.024], [3.999, 6.434, 14.794], [9.215, 8.549, 23.448], [7.508, 3.062, 18.141], [7.381, 6.162, 19.378], [3.725, 10.398, 17.764], [4.938, 7.802, 15.804], [0.469, 2.158, 23.018], [2.218, 6.105, 23.39], [3.973, 3.629, 21.626], [2.219, 0.858, 23.391], [0.467, 0.91, 21.434], [6.739, 8.522, 16.93], [7.452, 1.502, 19.484], [7.465, 7.405, 23.025], [8.846, 1.58, 15.026], [5.352, 3.85, 18.125], [2.218, 9.992, 21.919], [10.564, 0.584, 15.689], [2.349, 8.84, 18.13], [6.04, 0.746, 15.486], [9.403, 2.371, 19.658], [0.738, 4.838, 18.209], [1.97, 2.235, 19.307], [3.976, 0.91, 21.436], [2.218, 8.548, 23.446], [3.754, 1.184, 19.259], [3.86, 2.469, 17.587], [7.466, 0.911, 21.437], [0.471, 3.63, 21.624], [5.716, 8.552, 23.453], [2.222, 4.744, 21.912], [9.219, 6.107, 23.392], [5.721, 3.305, 23.439], [4.986, 0.014, 13.856], [1.221, 10.114, 14.317], [7.112, 7.193, 13.686], [9.54, 8.1, 16.872], [4.215, 1.071, 16.256], [9.183, 5.122, 19.702], [2.122, 10.166, 19.78], [3.539, 1.464, 14.473], [6.998, 2.965, 12.625], [2.092, 5.79, 14.282], [7.582, 0.54, 17.658], [2.922, 4.051, 14.947], [6.613, 5.924, 15.073], [5.513, 2.289, 19.484], [8.937, 6.764, 13.325], [9.83, 3.363, 14.45], [7.358, 9.741, 15.514], [6.065, 7.63, 19.459], [4.135, 6.656, 19.348], [2.346, 3.717, 17.93], [5.839, 6.885, 12.158], [4.877, 4.664, 14.856], [0.775, 7.654, 17.532], [10.128, 8.381, 13.723]]}, "run_times": ["melt and quench of 2 cells with the learned potential PET-MAD, 64 runs (168 atoms): 2,048 to 5,435 s each on 4 vCPUs (AMD EPYC, Intel Xeon).", "r²SCAN relaxation, 128 runs (168 atoms): 111 to 1,016 s each on 16 vCPUs (AMD EPYC, Intel Xeon).", "HSE06 single point, 4 runs (168 atoms): 385 to 671 s each on 16 vCPUs (AMD EPYC, Intel Xeon)."]}